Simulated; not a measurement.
{"what": "The passage of one Au atom through graphene with a four-atom hole (one C and its three neighbours) whose 6 rim atoms each carry one H.", "series": ["Metals through graphene with a four-atom hole (one C and its three neighbours) whose 6 rim atoms each carry one H (the metal changes)", "Au through openings in graphene (the opening changes)"], "method": "Plane-wave PAW DFT in our DFT code, with a smooth cutoff about 510 eV, Gaussian smearing of 0.05 eV, a dipole correction and a search for lower electronic states at each minimum and top. Structures, and every value that names no other method, are from r²SCAN+rVV10 on a shifted 2×2 k-mesh, at its own lattice constant. The values of HSE06+rVV10, rev-vdW-DF2, RPBE are single points at those structures, and not their own minima or saddles. HSE06's rVV10 has our DFT code's own fitted damping. RPBE has no dispersion. Each value under energies includes the change that r²SCAN+rVV10 gave on a shifted 4×4 k-mesh. The periodic cell is neutral, with one guest, and the sheet free-standing, with no substrate, metal film or field. Energies are static, with no zero-point or thermal terms, and with collinear spin and no spin–orbit coupling.", "search": "The learned potential PET-MAD-S 1.6 proposed the structures: it dropped the atom on up to ten spots of each face (or of one, where they're alike) and put it at 16 random places in the sheet, all within 3.0 Å of the defect's middle, and relaxed 3 ways through, of which 1 had its minima relaxed in DFT. The minima and tops given here were then relaxed in r²SCAN+rVV10, with every atom free and the cell fixed, the tops by a climbing elastic band. The atom was also dropped into the widest channel in r²SCAN+rVV10 itself. The path is the lowest over all those hops, which may be joined through copies by symmetry. Hops that looked far lower than the highest weren't climbed. No path was tried on which the atom stays behind in place of one of the sheet's, so a lower route may exist. The landings and the path were chosen on the coarser k-mesh. In choosing the deepest minimum, one more within 0.15 eV of the lowest was also compared on the finer one.", "lab_check": "The barriers are unchecked, as we found no measured one for a metal's passage through a known opening. Against related measurements, mostly on supported sheets or bulk crystals, r²SCAN+rVV10 missed two of our marks. Taking a top under the free atom's energy plus 0.3 eV as passable, it gave 4 of 5 reported outcomes (3 of them inferred with DFT's help), but not the only one that was blocked, Au at bilayer silica. For K on graphene it gave a binding 46% (0.46 eV) stronger, and a height just over 7% lower, than those on graphite, against marks of 25% and 7%. It met our marks on 6 bond lengths in graphene's holes (1.2% off on average; 4 are EXAFS fits of N-doped carbon powders) and on adatoms' sites and magnetism (5 of 6 right, but not Co's site).", "known_errors": "The search can miss a lower path or minimum. A second one, with other random starts and twice the effort, moved 5 of 58 random cases' barriers by over 0.1 eV: one down by 0.4 eV (53%), and four up by 8 to 14%. Another learned potential led DFT to a barrier over 0.1 eV lower in 2 of 27 (by 4 to 5%), and to such a deeper minimum in 1 of 28 (by 7% of its binding). Cells about twice as large moved 10 barriers by 0.05 eV on average (1.5% of their mean, but 45% of the smallest), and their binding energies by up to 7%, though the cases that depend most on the k-mesh weren't among them. In 4 cases VASP, on the same structures, differed by up to 0.02 eV in the barrier (at most 8%) and up to 0.13 eV in the binding energy (29% of that one).", "definitions": "A minimum counts if the guest has pulled none of the sheet's atoms from its place and lies within 3.8 Å of the defect's axis, or else only where no other was found. A landing is the lowest such one that an atom dropped from that side relaxed into, which can lie within the sheet, or at which the proposed paths stopped at over 0.5 Å from the middle on that side, if the way from there has the same top. A barrier is the path's top over that landing, so it leaves out the energy to get away again afterwards. The binding energy is the free atom's and the empty sheet's, less that of the deepest minimum that counts, which needn't lie on the path. A height is over the sheet's middle plane, as that lies about the atom. The solid metal is fcc Au.", "empty_sheet": {"cell": "C68H6", "unstrained_lattice_constant_A": 2.455, "faces_are_alike": true, "widest_straight_channel_radius_to_the_nuclei_A": 1.66, "buckling_A": 1.85, "cell_moment_muB": {"r²SCAN+rVV10": 2.0, "HSE06+rVV10": 2.0, "rev-vdW-DF2": 2.0, "RPBE": 2.0}, "work_function_of_the_upper_face_eV": 4.23, "about": "This is the lowest form that was found from starts near the plain cut. One whose atoms have hopped to other sites could be lower.", "largest_move_as_the_opening_relaxed_A": 1.59}, "free_atom_moment_muB": {"r²SCAN+rVV10": 1.0, "HSE06+rVV10": 1.0, "rev-vdW-DF2": 1.0, "RPBE": 1.0}, "outcome": "The highest hop stays outside the sheet, on one face, so the crossing itself is easier than the barrier.", "energies": {"barrier_from_above_eV": {"r²SCAN+rVV10": 1.25, "HSE06+rVV10": 1.39, "rev-vdW-DF2": 1.28, "RPBE": 1.45}, "binding_energy_eV": {"r²SCAN+rVV10": 1.33, "HSE06+rVV10": 1.13, "rev-vdW-DF2": 1.37, "RPBE": 0.81}, "top_over_the_free_atom_eV": {"r²SCAN+rVV10": -0.05, "HSE06+rVV10": 0.28, "rev-vdW-DF2": -0.09, "RPBE": 0.64}, "top_over_the_deepest_minimum_eV": {"r²SCAN+rVV10": 1.28, "HSE06+rVV10": 1.41, "rev-vdW-DF2": 1.28, "RPBE": 1.45}, "deepest_minimum_over_the_solid_metal_eV": {"r²SCAN+rVV10": 2.48}, "top_over_the_solid_metal_eV": {"r²SCAN+rVV10": 3.76}, "deepest_minimum_over_an_adatom_on_the_perfect_sheet_eV": {"r²SCAN+rVV10": -0.83, "HSE06+rVV10": -0.82, "rev-vdW-DF2": -1.0, "RPBE": -1.02}, "top_over_an_adatom_on_the_perfect_sheet_eV": {"r²SCAN+rVV10": 0.45, "HSE06+rVV10": 0.59, "rev-vdW-DF2": 0.28, "RPBE": 0.43}}, "agreement": {"barrier_from_above": "The 4 functionals span 0.20 eV (16% of r²SCAN+rVV10's value), and agree on the sign.", "binding_energy": "The 4 functionals span 0.56 eV (42% of r²SCAN+rVV10's value), and agree on the sign.", "top_over_the_free_atom": "The 4 functionals span 0.73 eV, and differ in sign."}, "rates": {"about": "log₁₀ of the passages a second of an atom at the upper landing, by Arrhenius's law with an assumed, and not calculated, attempt frequency of 10¹³ per second. It leaves out getting away on the far side, and the atom's leaving by easier ways.", "at_100_C": {"r²SCAN+rVV10": -3.9, "HSE06+rVV10": -5.8, "rev-vdW-DF2": -4.3, "RPBE": -6.6, "spread_in_decades": 2.7}, "at_400_C": {"r²SCAN+rVV10": 3.6, "HSE06+rVV10": 2.6, "rev-vdW-DF2": 3.4, "RPBE": 2.1, "spread_in_decades": 1.5}}, "landing_from_above": {"height_A": 2.39, "nearest_neighbours_A": {"C": [2.09]}, "guest_hirshfeld_moment_muB": 0.1, "guest_bader_charge_e": -0.08, "largest_move_of_a_sheet_atom_A": 0.41, "cell_moment_muB": {"r²SCAN+rVV10": 1.0, "HSE06+rVV10": 1.0, "rev-vdW-DF2": 1.0, "RPBE": 1.0}, "work_function_of_the_upper_face_eV": 4.34}, "deepest_minimum": {"height_A": -2.32, "nearest_neighbours_A": {"C": [2.09]}, "guest_hirshfeld_moment_muB": 0.1, "guest_bader_charge_e": -0.07, "largest_move_of_a_sheet_atom_A": 2.27, "cell_moment_muB": {"r²SCAN+rVV10": 1.0, "HSE06+rVV10": 1.0, "rev-vdW-DF2": 1.0, "RPBE": 1.0}, "work_function_of_the_upper_face_eV": 4.25}, "top_of_the_path": {"height_A": 1.56, "nearest_neighbours_A": {"H": [2.18], "C": [2.2]}, "guest_hirshfeld_moment_muB": 0.24, "guest_bader_charge_e": -0.01, "largest_move_of_a_sheet_atom_A": 1.36, "cell_moment_muB": {"r²SCAN+rVV10": 1.0, "HSE06+rVV10": 1.0, "rev-vdW-DF2": 0.98, "RPBE": 1.0}, "work_function_of_the_upper_face_eV": 4.2, "energy_of_bending_the_sheet_alone_eV": 1.22}, "path": {"about": "From above to below, in r²SCAN+rVV10, without the finer mesh. Energies count from the landing from above, and the images' include the smearing's entropy.", "steps": [{"minimum_eV": 0.0, "height_A": 2.39, "nearest_neighbours_A": {"C": [2.09]}}, {"hop": "climbed", "top_eV": 0.7, "images_height_A": [2.39, 2.3, 1.92, 1.51, 1.69, 1.96, 2.16, 2.2, 2.27], "images_eV": [0.0, 0.04, 0.11, 0.12, 0.16, 0.36, 0.7, 0.33, 0.3], "images_cell_moment_muB": [1.0, 1.0, 1.0, 1.0, 1.0, 1.0, 1.0, 1.0, 1.0]}, {"minimum_eV": 0.3, "height_A": 2.27, "nearest_neighbours_A": {"C": [2.14]}}, {"hop": "climbed", "top_eV": 1.26, "images_height_A": [2.27, 1.99, 1.56, 1.46, 1.77], "images_eV": [0.3, 0.54, 1.26, 0.68, 0.57], "images_cell_moment_muB": [1.0, 1.0, 1.0, 1.0, 1.0]}, {"minimum_eV": 0.57, "height_A": 1.77, "nearest_neighbours_A": {"C": [2.04]}}, {"hop": "climbed", "top_eV": 1.2, "images_height_A": [1.77, 1.46, 0.85, 0.0, -0.77, -1.39, -1.77], "images_eV": [0.57, 0.63, 0.83, 1.2, 0.86, 0.64, 0.57], "images_cell_moment_muB": [1.0, 1.0, 1.0, 1.0, 1.0, 1.0, 1.0]}, {"minimum_eV": 0.57, "height_A": -1.77, "nearest_neighbours_A": {"C": [2.04]}}, {"hop": "a copy of another by symmetry", "top_eV": 1.26, "images_height_A": [-1.77, -1.46, -1.56, -1.99, -2.27], "images_eV": [0.57, 0.68, 1.26, 0.54, 0.3], "images_cell_moment_muB": [1.0, 1.0, 1.0, 1.0, 1.0]}, {"minimum_eV": 0.3, "height_A": -2.27, "nearest_neighbours_A": {"C": [2.14]}}, {"hop": "climbed", "top_eV": 0.7, "images_height_A": [-2.27, -2.15, -1.96, -1.58, -1.91, -1.68, -1.85, -2.23, -2.39], "images_eV": [0.3, 0.7, 0.38, 0.15, 0.12, 0.13, 0.12, 0.07, 0.01], "images_cell_moment_muB": [1.0, 1.0, 1.0, 1.0, 1.0, 1.0, 1.0, 1.0, 1.0]}, {"minimum_eV": 0.0, "height_A": -2.39, "nearest_neighbours_A": {"C": [2.09]}}], "crosses_this_far_from_the_axis_A": 0.8}, "structures": {"about": "Cartesian positions in Å, from r²SCAN+rVV10, of the guest and of 24 of the sheet's atoms about its way.", "cell": [[14.728, 0.0, 0.0], [-7.364, 12.755, 0.0], [0.0, 0.0, 14.0]], "empty": ["C -1.37 2.21 0.92", "C -1.26 3.55 0.54", "C 1.23 -2.29 -0.92", "C 2.45 -2.87 -0.54", "C 2.52 0.05 -0.02", "C 3.68 -0.70 -0.20", "C 1.30 2.16 0.02", "C 2.51 1.45 0.00", "C 1.24 3.54 0.20", "C 3.68 -2.13 -0.35", "C -3.67 -0.69 0.25", "C -3.65 -2.11 0.00", "C -2.43 -2.83 -0.25", "C -2.55 0.05 0.67", "C -2.54 1.46 0.68", "C 0.00 -4.30 -0.33", "C -1.23 -2.23 -0.67", "C -0.01 -2.93 -0.68", "H -1.23 -1.19 -0.97", "H -1.65 -0.47 0.97", "H -0.54 1.70 1.38", "H 0.41 1.59 -0.18", "H 1.58 -0.44 0.17", "H 1.20 -1.31 -1.38"], "landing_from_above": ["Au 2.62 -0.14 2.47", "C -1.37 2.21 0.89", "C -1.26 3.55 0.48", "C 1.23 -2.27 -0.87", "C 2.45 -2.86 -0.51", "C 2.52 0.02 0.39", "C 3.70 -0.73 -0.06", "C 1.32 2.14 0.02", "C 2.50 1.46 0.15", "C 1.24 3.54 0.14", "C 3.68 -2.11 -0.32", "C -3.67 -0.69 0.24", "C -3.65 -2.11 -0.01", "C -2.43 -2.83 -0.26", "C -2.55 0.05 0.67", "C -2.54 1.46 0.66", "C 0.00 -4.29 -0.34", "C -1.23 -2.22 -0.66", "C 0.00 -2.91 -0.67", "H -1.22 -1.18 -0.94", "H -1.65 -0.46 0.98", "H -0.54 1.71 1.36", "H 0.43 1.56 -0.15", "H 1.55 -0.44 0.26", "H 1.21 -1.27 -1.29"], "deepest_minimum": ["Au -1.36 1.95 -2.82", "C -1.37 2.12 -0.74", "C -1.26 3.56 -0.49", "C 1.23 -2.21 0.63", "C 2.43 -2.83 0.27", "C 2.59 0.06 -0.67", "C 3.68 -0.69 -0.19", "C 1.45 2.21 -0.98", "C 2.59 1.46 -0.65", "C 1.28 3.55 -0.59", "C 3.66 -2.11 0.04", "C -3.70 -0.70 0.10", "C -3.68 -2.12 0.30", "C -2.45 -2.85 0.49", "C -2.56 0.04 -0.26", "C -2.57 1.41 -0.34", "C 0.00 -4.29 0.38", "C -1.23 -2.24 0.81", "C 0.00 -2.90 0.64", "H -1.21 -1.22 1.14", "H -1.67 -0.47 -0.58", "H -0.50 1.56 -0.44", "H 0.71 1.70 -1.57", "H 1.71 -0.45 -1.03", "H 1.22 -1.16 0.89"], "top_of_the_path": ["Au -0.50 -1.05 1.31", "C -1.41 2.24 1.08", "C -1.26 3.57 0.61", "C 1.24 -2.30 -1.02", "C 2.47 -2.88 -0.67", "C 2.54 0.03 -0.05", "C 3.70 -0.70 -0.30", "C 1.32 2.13 0.14", "C 2.52 1.43 0.01", "C 1.25 3.52 0.27", "C 3.69 -2.14 -0.47", "C -3.70 -0.69 0.43", "C -3.64 -2.11 0.17", "C -2.42 -2.82 -0.08", "C -2.68 0.08 1.12", "C -2.57 1.49 0.87", "C 0.03 -4.29 -0.36", "C -1.19 -2.16 -0.47", "C 0.02 -2.91 -0.68", "H -1.30 -1.23 -1.03", "H -2.38 -0.30 2.10", "H -0.59 1.75 1.57", "H 0.42 1.54 0.05", "H 1.61 -0.46 0.19", "H 1.21 -1.30 -1.43"]}, "run_times": ["relaxation with r²SCAN+rVV10 in our DFT code (2 atoms): 4 s on 8 vCPUs (AMD EPYC).", "starting structures, relaxed by the learned potential PET-MAD-S 1.6 (74 atoms): 132 s on 4 vCPUs (AMD EPYC).", "r²SCAN+rVV10 relaxations in our DFT code, with searches for lower electronic states, 19 runs (74 to 75 atoms): 227 to 385 s each on 16 vCPUs (AMD EPYC, Intel Xeon).", "a search for resting places and paths, by the learned potential PET-MAD-S 1.6 (75 atoms): 1,549 s on 8 vCPUs (AMD EPYC).", "r²SCAN+rVV10 climbing elastic band in our DFT code, with a search for lower electronic states at its top, 4 runs (75 atoms): 826 to 1,355 s each on 16 vCPUs (AMD EPYC, Intel Xeon).", "single points in our DFT code, with searches for lower electronic states, by r²SCAN+rVV10, rev-vdW-DF2, RPBE, 5 runs (1 to 75 atoms): 49 to 556 s each on 16 vCPUs (AMD EPYC, AMD EPYC 9755).", "HSE06+rVV10 single point in our DFT code, started from r²SCAN+rVV10's, with searches for lower electronic states, 4 runs (1 to 75 atoms): 19 to 61 s each on one H200.", "HSE06+rVV10 single point in our DFT code, started from r²SCAN+rVV10's, with searches for lower electronic states (75 atoms): 58 s on one H100.", "single points in our DFT code, with searches for lower electronic states, by r²SCAN+rVV10 (74 atoms): 216 s on 16 vCPUs (Intel Xeon).", "r²SCAN+rVV10 relaxation of the solid metal in our DFT code (1 atoms): 14 s on 8 vCPUs (AMD EPYC)."]}